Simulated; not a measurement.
{"series": "on several surfaces: first ZrCl₄ binds at X–H and loses Cl as HCl; then H₂O replaces the grafted group's Cl with OH, releasing HCl (three times); and in this step the grafted group loses OH as H₂O to another X–H", "what_changes": "the surface", "about": "These values are gathered from the members' own records, and the series may have further members that aren't given here. A pair of members is compared in the methods that have both. The methods disagree on it if two put it in opposite orders, each by more than any stated margin, and it's otherwise too close to tell if one is within that margin. Signs are counted likewise. A percentage is null where the mean size is within the margin. Agreement between methods doesn't show that they're right.", "quantities": [{"quantity": "the barrier from the lowest earlier minimum on the surface to the saddle, in eV", "methods_and_checks": ["Plane-wave PAW DFT on slabs in VASP 6.6.1, with no zero-point terms. A learned potential proposed the structures, r²SCAN+rVV10 converged them, and any other method is a single point on those. This sort of step hasn't been checked against measurements. Where 17 of our saddles' energies from the gas were set against experiments, mostly for small molecules on silicon and metals, r²SCAN+rVV10 was off by 0.38 eV on average (70% of their mean size), and too low in 16. On the same structures the error was 0.30 eV (55%) in rev-vdW-DF2, 0.28 eV (51%) in RPBE. These checks, and any counts of repeated searches, are from calculations in our DFT code, another code. On our DFT code's structures for 81 cases, VASP's barriers and energies differed from that code's by a mean 0.016 eV in r²SCAN+rVV10 (1.4% of their mean size), by 0.009 eV or less in HSE06-D3(BJ) and RPBE (under 1%), and by 0.031 eV in rev-vdW-DF2 (3%). In the 38 quickest of 64 cases that were repeated whole, r²SCAN+rVV10's values differed by a median 0.013 eV (1%). But three of those searches ended with another path or site, and had values up to fourfold, or 1.5 eV, apart. RPBE has no dispersion term, so can put a state that dispersion binds, as it does a large adsorbed molecule, far too high. The methods' agreement is therefore also counted without it."], "members": [{"member": "amorphous SiO₂ with 4.1 OH per nm²", "note": "Its own record lists a doubt. Its step draws two distant sites together, and its energies may be far lower at a closer pair. Its first exchange was kept to paired silanols, and so may be at another site than that exchange's own record has. It lies at whichever site of one amorphous patch its own search chose, so a difference from another member can be that of their sites.", "r²SCAN+rVV10": 0.38, "HSE06-D3(BJ)": 0.47, "rev-vdW-DF2": 0.42, "RPBE": 0.74}, {"member": "hydroxylated α-Al₂O₃(0001), with 15.3 bridging OH per nm²", "note": "Its own record lists a doubt.", "r²SCAN+rVV10": 0.64, "HSE06-D3(BJ)": 0.66, "rev-vdW-DF2": 0.63, "RPBE": 0.75}], "agreement": {"margin": 0.03, "all methods but RPBE": {"on_each_member's_sign": {"agree": 2, "disagree": 0}, "on_each_pair's_order": {"agree": 1, "disagree": 0}}, "all methods": {"on_each_member's_sign": {"agree": 2, "disagree": 0}, "on_each_pair's_order": {"agree": 0, "disagree": 0, "too_close_to_tell": 1}}, "HSE06-D3(BJ) against r²SCAN+rVV10": {"on_each_member's_sign": {"agree": 2, "disagree": 0}, "on_each_pair's_order": {"agree": 1, "disagree": 0}, "mean_difference": 0.055, "mean_absolute_difference_as_percent_of_the_mean_size": 10.8, "mean_absolute_difference_in_changes_between_members_as_percent_of_their_mean_size": 26.9}, "rev-vdW-DF2 against r²SCAN+rVV10": {"on_each_member's_sign": {"agree": 2, "disagree": 0}, "on_each_pair's_order": {"agree": 1, "disagree": 0}, "mean_difference": 0.015, "mean_absolute_difference_as_percent_of_the_mean_size": 4.9, "mean_absolute_difference_in_changes_between_members_as_percent_of_their_mean_size": 19.2}, "RPBE against r²SCAN+rVV10": {"on_each_member's_sign": {"agree": 2, "disagree": 0}, "on_each_pair's_order": {"agree": 0, "disagree": 0, "too_close_to_tell": 1}, "mean_difference": 0.235, "mean_absolute_difference_as_percent_of_the_mean_size": 46.1, "mean_absolute_difference_in_changes_between_members_as_percent_of_their_mean_size": 96.2}}}, {"quantity": "the largest rise on the whole way from the reactants to the products, any desorption included, in eV", "methods_and_checks": ["Plane-wave PAW DFT on slabs in VASP 6.6.1, with no zero-point terms. A learned potential proposed the structures, r²SCAN+rVV10 converged them, and any other method is a single point on those. This sort of step hasn't been checked against measurements. Where 17 of our saddles' energies from the gas were set against experiments, mostly for small molecules on silicon and metals, r²SCAN+rVV10 was off by 0.38 eV on average (70% of their mean size), and too low in 16. On the same structures the error was 0.30 eV (55%) in rev-vdW-DF2, 0.28 eV (51%) in RPBE. These checks, and any counts of repeated searches, are from calculations in our DFT code, another code. On our DFT code's structures for 81 cases, VASP's barriers and energies differed from that code's by a mean 0.016 eV in r²SCAN+rVV10 (1.4% of their mean size), by 0.009 eV or less in HSE06-D3(BJ) and RPBE (under 1%), and by 0.031 eV in rev-vdW-DF2 (3%). In the 38 quickest of 64 cases that were repeated whole, r²SCAN+rVV10's values differed by a median 0.013 eV (1%). But three of those searches ended with another path or site, and had values up to fourfold, or 1.5 eV, apart. RPBE has no dispersion term, so can put a state that dispersion binds, as it does a large adsorbed molecule, far too high. The methods' agreement is therefore also counted without it."], "members": [{"member": "amorphous SiO₂ with 4.1 OH per nm²", "note": "Its own record lists a doubt. Its step draws two distant sites together, and its energies may be far lower at a closer pair. Its first exchange was kept to paired silanols, and so may be at another site than that exchange's own record has. It lies at whichever site of one amorphous patch its own search chose, so a difference from another member can be that of their sites.", "r²SCAN+rVV10": 0.58, "HSE06-D3(BJ)": 0.47, "rev-vdW-DF2": 0.45, "RPBE": 0.74}, {"member": "hydroxylated α-Al₂O₃(0001), with 15.3 bridging OH per nm²", "note": "Its own record lists a doubt.", "r²SCAN+rVV10": 1.45, "HSE06-D3(BJ)": 1.32, "rev-vdW-DF2": 1.31, "RPBE": 0.81}], "agreement": {"margin": 0.03, "all methods but RPBE": {"on_each_member's_sign": {"agree": 2, "disagree": 0}, "on_each_pair's_order": {"agree": 1, "disagree": 0}}, "all methods": {"on_each_member's_sign": {"agree": 2, "disagree": 0}, "on_each_pair's_order": {"agree": 1, "disagree": 0}}, "HSE06-D3(BJ) against r²SCAN+rVV10": {"on_each_member's_sign": {"agree": 2, "disagree": 0}, "on_each_pair's_order": {"agree": 1, "disagree": 0}, "mean_difference": -0.12, "mean_absolute_difference_as_percent_of_the_mean_size": 11.8, "mean_absolute_difference_in_changes_between_members_as_percent_of_their_mean_size": 2.3}, "rev-vdW-DF2 against r²SCAN+rVV10": {"on_each_member's_sign": {"agree": 2, "disagree": 0}, "on_each_pair's_order": {"agree": 1, "disagree": 0}, "mean_difference": -0.135, "mean_absolute_difference_as_percent_of_the_mean_size": 13.3, "mean_absolute_difference_in_changes_between_members_as_percent_of_their_mean_size": 1.1}, "RPBE against r²SCAN+rVV10": {"on_each_member's_sign": {"agree": 2, "disagree": 0}, "on_each_pair's_order": {"agree": 1, "disagree": 0}, "mean_difference": -0.24, "mean_absolute_difference_as_percent_of_the_mean_size": 39.4, "mean_absolute_difference_in_changes_between_members_as_percent_of_their_mean_size": 92.0}}}, {"quantity": "the reaction energy, in eV", "methods_and_checks": ["Plane-wave PAW DFT on slabs in VASP 6.6.1, with no zero-point terms. A learned potential proposed the structures, r²SCAN+rVV10 converged them, and any other method is a single point on those. This sort of step hasn't been checked against measurements. Where 17 of our saddles' energies from the gas were set against experiments, mostly for small molecules on silicon and metals, r²SCAN+rVV10 was off by 0.38 eV on average (70% of their mean size), and too low in 16. On the same structures the error was 0.30 eV (55%) in rev-vdW-DF2, 0.28 eV (51%) in RPBE. These checks, and any counts of repeated searches, are from calculations in our DFT code, another code. On our DFT code's structures for 81 cases, VASP's barriers and energies differed from that code's by a mean 0.016 eV in r²SCAN+rVV10 (1.4% of their mean size), by 0.009 eV or less in HSE06-D3(BJ) and RPBE (under 1%), and by 0.031 eV in rev-vdW-DF2 (3%). In the 38 quickest of 64 cases that were repeated whole, r²SCAN+rVV10's values differed by a median 0.013 eV (1%). But three of those searches ended with another path or site, and had values up to fourfold, or 1.5 eV, apart. RPBE has no dispersion term, so can put a state that dispersion binds, as it does a large adsorbed molecule, far too high. The methods' agreement is therefore also counted without it."], "members": [{"member": "amorphous SiO₂ with 4.1 OH per nm²", "note": "Its own record lists a doubt. Its step draws two distant sites together, and its energies may be far lower at a closer pair. Its first exchange was kept to paired silanols, and so may be at another site than that exchange's own record has. It lies at whichever site of one amorphous patch its own search chose, so a difference from another member can be that of their sites.", "r²SCAN+rVV10": 0.51, "HSE06-D3(BJ)": 0.46, "rev-vdW-DF2": 0.45, "RPBE": 0.39}, {"member": "hydroxylated α-Al₂O₃(0001), with 15.3 bridging OH per nm²", "note": "Its own record lists a doubt.", "r²SCAN+rVV10": 0.97, "HSE06-D3(BJ)": 0.88, "rev-vdW-DF2": 0.93, "RPBE": 0.6}], "agreement": {"margin": 0.03, "all methods but RPBE": {"on_each_member's_sign": {"agree": 2, "disagree": 0}, "on_each_pair's_order": {"agree": 1, "disagree": 0}}, "all methods": {"on_each_member's_sign": {"agree": 2, "disagree": 0}, "on_each_pair's_order": {"agree": 1, "disagree": 0}}, "HSE06-D3(BJ) against r²SCAN+rVV10": {"on_each_member's_sign": {"agree": 2, "disagree": 0}, "on_each_pair's_order": {"agree": 1, "disagree": 0}, "mean_difference": -0.07, "mean_absolute_difference_as_percent_of_the_mean_size": 9.5, "mean_absolute_difference_in_changes_between_members_as_percent_of_their_mean_size": 8.7}, "rev-vdW-DF2 against r²SCAN+rVV10": {"on_each_member's_sign": {"agree": 2, "disagree": 0}, "on_each_pair's_order": {"agree": 1, "disagree": 0}, "mean_difference": -0.05, "mean_absolute_difference_as_percent_of_the_mean_size": 6.8, "mean_absolute_difference_in_changes_between_members_as_percent_of_their_mean_size": 4.3}, "RPBE against r²SCAN+rVV10": {"on_each_member's_sign": {"agree": 2, "disagree": 0}, "on_each_pair's_order": {"agree": 1, "disagree": 0}, "mean_difference": -0.245, "mean_absolute_difference_as_percent_of_the_mean_size": 33.1, "mean_absolute_difference_in_changes_between_members_as_percent_of_their_mean_size": 54.3}}}]}